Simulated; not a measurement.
{"formula": "YCoAl11", "space_group": "C2/m", "property": "optical response and colour of a metal", "method": {"name": "r²SCAN", "program": "dft", "known_error": "In our tests on 21 metals, its reflectance near 633 nm missed the measured one by 4 percentage points in the median, but by 19 to 28 in copper, TiN and AuAl₂, and in an earlier test by 38 in VN."}, "notes": ["The spectrum is that of independent particles, without local fields or spin–orbit coupling. The free electrons' damping isn't calculated, but taken as 0.1 eV. The transitions between bands are smeared by 0.1 eV, and their lifetimes, which would smooth peaks and dips, are left out.", "A reflectance is a flat surface's at normal incidence, and the colour is that of its mirror reflection in daylight. They and ε are means over polarisations. The film is free-standing and has that mean ε, and the sunlight is AM1.5G. The sphere is far smaller than the wavelength, and a value for a range is a mean over photon energy.", "The lowest plasmon is taken as the first energy at which ε₁ rises through zero with an ε₂ under 2, or under 5 if that zero is sharp. The strongest peak of energy loss can lie far higher. Over 8 eV ε₁ often grazes zero, so the plasmon can be many eV wide, and another zero could have counted. Its energy hasn't been tested against measurement.", "The remaining notes are on the crystal's structure and ground state.", "r²SCAN puts the magnetic metals Cr, Fe and Co too low in energy beside many of their compounds, so one that has been made can seem unstable, most of all where that element is among its competing phases."], "values": {"unscreened_plasma_energy_of_free_electrons_eV": 5.42, "least_unscreened_plasma_energy_over_polarisations_eV": 4.32, "polarisation_of_plasmon_and_onset": "in the direction in which the crystal conducts best", "lowest_plasmon_eV": 15.84, "interband_onset_eV": null, "reflectance_percent": {"450 nm": 70, "550 nm": 70, "633 nm": 72, "650 nm": 72}, "permittivity_at_633_nm": {"ε1": -18, "ε2": 32}, "interband_ε2": {"0.5 eV": 157, "0.75 eV": 100, "1 eV": 72, "1.25 eV": 56, "1.5 eV": 42, "2 eV": 31, "3 eV": 20, "5 eV": 5.4}, "plasmonic_quality_−ε1/ε2_at_633_nm": 0.56, "colour_CIELAB": {"L*": 87, "a*": 1, "b*": 0, "C*": 1}, "sunlight_absorbed_by_an_opaque_piece_percent": 25, "daylight_through_a_10_nm_film_percent": 12, "width_of_hyperbolic_range_eV": 0.0, "absorption_of_a_small_sphere_in_water_um2_per_um3": {"400 to 700 nm": 8.3, "700 to 1350 nm": 2.3}, "mean_interband_ε2_from_800_to_2500_nm": 79}, "structure": {"cell": {"a": 5.105, "b": 12.491, "c": 7.055, "beta": 109.68}, "sites": [["Y", "2a", 0, 0, 0], ["Co", "2d", 0, 0.5, 0.5], ["Al", "2c", 0, 0, 0.5], ["Al", "4e", 0.25, 0.25, 0], ["Al", "8j", 0.1064, 0.3926, 0.2306], ["Al", "8j", 0.1881, 0.1727, 0.3605]], "relaxed_in": "r²SCAN", "starting_structure": "a calculated one from the Alexandria database"}, "ground_state": {"method": "r²SCAN", "program": "dft", "energy_above_hull_meV_per_atom": 74, "magnetic_order": "none"}, "notes_on_the_results": {"notes": ["The free electrons' plasma energy is 5.42 eV (6.5 nearly perpendicular to the ab plane, 5.2 at 10° from a and 4.3 along b). The plasmon is given for light polarised in the direction in which the crystal conducts best. With the transitions between bands, the lowest plasmon lies at 15.84 eV, where that polarisation's ε₁ rises through zero and ε₂, with the free electrons' part, is 0.12.", "For light polarised in the direction in which the crystal conducts best, the ε₂ of the transitions between bands is already over 1 at 0.3 eV, the lowest energy that is looked at, so no onset is given. A clear window, in which it stays under 1 just above the plasmon, is looked for only where the plasmon lies under 5 eV.", "At 633 nm, depending on the polarisation, the reflectance runs from 67 to 75%, a contrast of 8 points.", "The absorption of a small sphere of it in water has no strong, clear peak between 0.5 and 5 eV, but rises to 52 μm² per μm³ by 5 eV. The sphere's plasmon needs ε₁ near −3.5 and a small ε₂."]}, "run_times": {"this_property": ["r²SCAN single point with independent-particle optics (13 atoms, 324 k-points, 108 bands, k·p interpolation between the k-points): 43 s on 16 vCPUs (AMD EPYC)."]}}